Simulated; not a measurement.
{"material": "Na(110) on Mo-ended Mo₂B(001) (CuAl₂ structure)", "family": "metal films on borides", "design": {"metal": "Na(110)", "substrate": "Mo2B(001):Mo"}, "interface": "Na(110) on Mo-ended Mo₂B(001) (CuAl₂ structure)", "metal_structure": "bcc", "model": "A clean film on a clean face, at 0 K. It is strained to a common cell with at least six of its atoms to a layer, and never to a smaller one or a multiple of that, even where the two lattices match, so it usually meets the face at many different sites. The work of adhesion is the work to part them, or twice the metal's surface energy if that is less. The contact angle follows from it by the Young–Dupré equation.", "method": "r²SCAN+rVV10 with PAW at 450 eV, in the DFT code. The learned potential PET-MAD searched for the face's reconstruction and the film's placing, and DFT relaxed the lowest that it found, with the ceramic's lower half held and the film's outer layers rigid. There is no dipole correction. Each material's crystal and surface energy, and an insulator's band edges, were calculated once beforehand, and aren't among this design's timed runs.", "check_against_measurements": {"summary": "The work of adhesion was compared with published wetting, mostly read at second hand (Samsonov 1973, Passerone 2006 and 2007, and others). Nearly all is of liquid drops, whose works were divided by 0.78, the median ratio of the liquids' measured tensions to the calculated surface energies. On 18 pairs, changes were 1.21 J/m² off, against 1.36 for predicting none. All 18 were calculated to wet fully, though 13 were measured at over 90°, perhaps on oxidised faces. Each value is then twice the metal's surface energy, whatever the substrate. With one disputed pair, Cu on TiB₂, the method is no better than predicting no change. The height is unchecked. Those pairs are all on TiB₂, ZrB₂ and HfB₂, so the other borides are unchecked, as are films of Sb, Bi and compounds.", "properties": {"work of adhesion": {"bar": "missed, with an error in a change of 1.21 J/m² where at most 0.45 was allowed, and 55% of signs right where 80% were needed", "least_change_taken_as_resolved": "1.3 J/m²"}}}, "known_limit": "The work to part is the strained film's, while the metal's surface energy is the unstrained one. The contact angle, the cap on the work of adhesion and any interface energy therefore mix the two, and may be biased where the strain changes the film's area by over 5%, as it does in this cell. The size of that bias wasn't calculated.", "warnings": ["This face's ending names its highest atoms, or an ionic crystal's highest cation, which needn't make up its whole outer plane.", "To fit the cell, the film is strained by over 7% in one direction, far more than a thick film would hold. The work to part is that strained film's, while the metal's surface energy, which sets the contact angle and caps the work of adhesion, is the unstrained one."], "work_of_adhesion_J_per_m2": 0.53, "work_to_part_J_per_m2": 1.56, "work_to_part_before_sides_relax_J_per_m2": 1.6, "work_to_part_by_PET_MAD_J_per_m2": 1.1, "given_back_as_sides_relax_J_per_m2": {"film": 0.02, "ceramic": 0.02}, "contact_angle_degrees": 0, "metal_surface_energy_J_per_m2": 0.26, "ceramic_surface_energy_mean_of_both_faces_J_per_m2": 3.36, "first_layer_above_highest_ceramic_atom_angstrom": 2.78, "first_layer_to_nearest_ceramic_atom": {"Na–Mo": {"least_angstrom": 3.09, "mean_angstrom": 3.16, "film_atoms": 8, "film_atoms_near_the_least": 8, "near_means_within_angstrom": 0.35}, "Na–B": {"least_angstrom": 3.41, "mean_angstrom": 4.13, "film_atoms": 8, "film_atoms_near_the_least": 2, "near_means_within_angstrom": 0.35}}, "in_the_top_angstrom_of_a_cell_of_the_bare_face": "4 Mo and 1 B", "area_angstrom2": 91.7, "film_principal_strains": [-0.0146, -0.071], "angle_as_laid_between_film_shortest_in_plane_bond_and_face_shortest_repeat_degrees": 36.9, "k_mesh": [5, 2, 1], "crystals": ["Mo₂B is indexed in I4/mcm, with a = 5.530 Å, c = 4.740 Å, as DFT relaxed it. It started from the Crystallography Open Database's entry 1511240, which PET-MAD relaxed first."], "structure_relaxed_by_PET_MAD": {"cell_angstrom": [[5.53, 0.0, 0.0], [0.0, 16.59, 0.0], [0.0, 0.0, 30.752]], "elements": ["Mo", "Mo", "Mo", "Mo", "Mo", "Mo", "Mo", "Mo", "Mo", "Mo", "Mo", "Mo", "B", "B", "B", "B", "B", "B", "Mo", "Mo", "Mo", "Mo", "Mo", "Mo", "Mo", "Mo", "Mo", "Mo", "Mo", "Mo", "B", "B", "B", "B", "B", "B", "Mo", "Mo", "Mo", "Mo", "Mo", "Mo", "Mo", "Mo", "Mo", "Mo", "Mo", "Mo", "B", "B", "B", "B", "B", "B", "Mo", "Mo", "Mo", "Mo", "Mo", "Mo", "Mo", "Mo", "Mo", "Mo", "Mo", "Mo", "B", "B", "B", "B", "B", "B", "Na", "Na", "Na", "Na", "Na", "Na", "Na", "Na", "Na", "Na", "Na", "Na", "Na", "Na", "Na", "Na", "Na", "Na", "Na", "Na", "Na", "Na", "Na", "Na", "Na", "Na", "Na", "Na", "Na", "Na", "Na", "Na"], "positions_angstrom": [[3.633, 15.528, 13.287], [3.575, 4.482, 13.258], [3.511, 10.005, 13.296], [1.076, 14.666, 13.275], [1.046, 3.558, 13.288], [1.056, 9.056, 13.262], [1.919, 12.108, 13.266], [1.94, 1.056, 13.299], [2.015, 6.573, 13.274], [4.47, 13.002, 13.298], [4.457, 1.945, 13.274], [4.482, 7.521, 13.267], [2.77, 13.82, 11.88], [2.758, 2.767, 11.868], [2.767, 8.294, 11.844], [5.537, 0.008, 12.514], [5.541, 5.54, 12.523], [5.506, 11.028, 12.525], [0.891, 12.833, 10.963], [0.89, 1.776, 10.972], [0.89, 7.306, 10.955], [3.758, 11.951, 10.97], [3.75, 0.893, 10.966], [3.753, 6.418, 10.952], [4.64, 14.811, 10.971], [4.639, 3.756, 10.957], [4.639, 9.287, 10.963], [1.779, 15.694, 10.971], [1.77, 4.638, 10.963], [1.776, 10.171, 10.958], [2.767, 13.822, 9.913], [2.764, 2.764, 9.908], [2.766, 8.295, 9.9], [0.001, -0.002, 9.648], [0.001, 5.528, 9.644], [-0.001, 11.062, 9.649], [3.703, 15.653, 8.545], [3.703, 4.593, 8.545], [3.703, 10.123, 8.545], [0.938, 14.763, 8.545], [0.938, 3.702, 8.545], [0.938, 9.233, 8.545], [1.828, 11.998, 8.545], [1.828, 0.938, 8.545], [1.828, 6.468, 8.545], [4.593, 12.888, 8.545], [4.593, 1.828, 8.545], [4.593, 7.358, 8.545], [0.0, 16.59, 7.391], [0.0, 5.53, 7.391], [0.0, 11.06, 7.391], [2.765, 13.825, 7.383], [2.765, 2.765, 7.383], [2.765, 8.295, 7.383], [0.929, 12.898, 6.202], [0.929, 1.838, 6.202], [0.929, 7.368, 6.202], [3.692, 11.989, 6.202], [3.692, 0.929, 6.202], [3.692, 6.459, 6.202], [4.601, 14.752, 6.202], [4.601, 3.692, 6.202], [4.601, 9.222, 6.202], [1.838, 15.661, 6.202], [1.838, 4.601, 6.202], [1.838, 10.131, 6.202], [2.765, 13.825, 5.5], [2.765, 2.765, 5.5], [2.765, 8.295, 5.5], [0.0, 16.59, 5.506], [0.0, 5.53, 5.506], [0.0, 11.06, 5.506], [5.59, 18.231, 16.054], [8.335, 20.211, 16.079], [5.534, 22.321, 15.639], [8.325, 24.675, 16.029], [5.604, 27.09, 15.76], [8.381, 28.998, 16.155], [5.55, 30.931, 16.137], [8.306, 16.29, 16.179], [5.555, 16.319, 19.288], [8.317, 18.373, 19.294], [5.551, 20.459, 19.148], [8.318, 22.525, 19.236], [5.555, 24.623, 19.026], [8.319, 26.712, 19.226], [5.559, 28.771, 19.219], [8.323, 30.849, 19.316], [5.533, 18.387, 22.275], [8.298, 20.461, 22.275], [5.533, 22.535, 22.275], [8.298, 24.608, 22.275], [5.533, 26.682, 22.275], [8.298, 28.756, 22.275], [5.533, 30.83, 22.275], [8.298, 16.313, 22.275], [5.533, 16.313, 25.252], [8.298, 18.387, 25.252], [5.533, 20.461, 25.252], [8.298, 22.535, 25.252], [5.533, 24.608, 25.252], [8.298, 26.682, 25.252], [5.533, 28.756, 25.252], [8.298, 30.83, 25.252]]}, "structure_relaxed_by_DFT": {"cell_angstrom": [[5.53, 0.0, 0.0], [0.0, 16.59, 0.0], [0.0, 0.0, 30.752]], "elements": ["Mo", "Mo", "Mo", "Mo", "Mo", "Mo", "Mo", "Mo", "Mo", "Mo", "Mo", "Mo", "B", "B", "B", "B", "B", "B", "Mo", "Mo", "Mo", "Mo", "Mo", "Mo", "Mo", "Mo", "Mo", "Mo", "Mo", "Mo", "B", "B", "B", "B", "B", "B", "Mo", "Mo", "Mo", "Mo", "Mo", "Mo", "Mo", "Mo", "Mo", "Mo", "Mo", "Mo", "B", "B", "B", "B", "B", "B", "Mo", "Mo", "Mo", "Mo", "Mo", "Mo", "Mo", "Mo", "Mo", "Mo", "Mo", "Mo", "B", "B", "B", "B", "B", "B", "Na", "Na", "Na", "Na", "Na", "Na", "Na", "Na", "Na", "Na", "Na", "Na", "Na", "Na", "Na", "Na", "Na", "Na", "Na", "Na", "Na", "Na", "Na", "Na", "Na", "Na", "Na", "Na", "Na", "Na", "Na", "Na"], "positions_angstrom": [[3.672, 15.558, 13.226], [3.612, 4.539, 13.196], [3.552, 10.049, 13.232], [1.039, 14.71, 13.213], [0.992, 3.604, 13.242], [1.014, 9.11, 13.198], [1.879, 12.054, 13.204], [1.9, 1.026, 13.236], [1.968, 6.53, 13.216], [4.521, 12.951, 13.242], [4.494, 1.905, 13.205], [4.523, 7.471, 13.212], [2.776, 13.818, 11.94], [2.75, 2.77, 11.917], [2.77, 8.292, 11.88], [5.542, 0.007, 12.322], [5.545, 5.538, 12.362], [5.504, 11.04, 12.346], [0.92, 12.842, 10.927], [0.913, 1.782, 10.926], [0.916, 7.311, 10.919], [3.748, 11.977, 10.928], [3.743, 0.92, 10.928], [3.751, 6.442, 10.916], [4.614, 14.807, 10.929], [4.61, 3.745, 10.922], [4.615, 9.275, 10.921], [1.79, 15.666, 10.928], [1.776, 4.612, 10.923], [1.782, 10.145, 10.915], [2.767, 13.822, 9.839], [2.762, 2.767, 9.845], [2.766, 8.293, 9.85], [0.001, -0.001, 9.668], [0.0, 5.528, 9.655], [-0.002, 11.061, 9.661], [3.703, 15.653, 8.545], [3.703, 4.593, 8.545], [3.703, 10.123, 8.545], [0.938, 14.763, 8.545], [0.938, 3.702, 8.545], [0.938, 9.233, 8.545], [1.828, 11.998, 8.545], [1.828, 0.938, 8.545], [1.828, 6.468, 8.545], [4.593, 12.888, 8.545], [4.593, 1.828, 8.545], [4.593, 7.358, 8.545], [0.0, 16.59, 7.391], [0.0, 5.53, 7.391], [0.0, 11.06, 7.391], [2.765, 13.825, 7.383], [2.765, 2.765, 7.383], [2.765, 8.295, 7.383], [0.929, 12.898, 6.202], [0.929, 1.838, 6.202], [0.929, 7.368, 6.202], [3.692, 11.989, 6.202], [3.692, 0.929, 6.202], [3.692, 6.459, 6.202], [4.601, 14.752, 6.202], [4.601, 3.692, 6.202], [4.601, 9.222, 6.202], [1.838, 15.661, 6.202], [1.838, 4.601, 6.202], [1.838, 10.131, 6.202], [2.765, 13.825, 5.5], [2.765, 2.765, 5.5], [2.765, 8.295, 5.5], [0.0, 16.59, 5.506], [0.0, 5.53, 5.506], [0.0, 11.06, 5.506], [5.595, 18.254, 16.099], [8.321, 20.2, 16.073], [5.544, 22.349, 15.767], [8.296, 24.734, 16.0], [5.535, 27.043, 15.838], [8.333, 28.963, 16.138], [5.51, 30.888, 16.117], [8.292, 16.293, 16.138], [5.548, 16.311, 19.237], [8.315, 18.365, 19.262], [5.551, 20.449, 19.15], [8.314, 22.524, 19.143], [5.547, 24.626, 19.035], [8.316, 26.712, 19.21], [5.55, 28.774, 19.204], [8.313, 30.85, 19.279], [5.536, 18.391, 22.244], [8.301, 20.464, 22.244], [5.536, 22.538, 22.244], [8.301, 24.612, 22.244], [5.536, 26.686, 22.244], [8.301, 28.76, 22.244], [5.536, 30.833, 22.244], [8.301, 16.317, 22.244], [5.536, 16.317, 25.221], [8.301, 18.391, 25.221], [5.536, 20.464, 25.221], [8.301, 22.538, 25.221], [5.536, 24.612, 25.221], [8.301, 26.686, 25.221], [5.536, 28.76, 25.221], [8.301, 30.833, 25.221]]}, "work_of_adhesion_is_capped": "The calculated work to part is larger than the metal's own work of cohesion, so the work of adhesion is the latter. The work to part is the interface's, and a margin of under about 0.1 J/m² doesn't settle which would break first.", "run_times": ["search of a film's placings with PET-MAD (104 atoms): 88 s on 16 vCPUs (AMD EPYC).", "r²SCAN+rVV10 relaxation of a slab, 5 runs (32 to 104 atoms): 17 to 280 s each on 16 vCPUs (AMD EPYC)."]}